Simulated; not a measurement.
{"step": "Ru(CH2CHCHCH2)(PhEt)* → Ru(cyclo[C(CH2CH2)CHCHCHCHCH])(CH2CHCHCH2)* + H*", "covered_by": "O*, 10 in the cell, or 5.9 a nm²", "abbreviations": {"PhEt": "ethylbenzene, C8H10"}, "face": "Ru(10-15)", "about": "Part of a network of reactions for the thermal atomic layer deposition of Ru on itself. The slab was cut from the crystal at rev-vdW-DF2's lattice (a = 2.711, c = 4.276 Å), and is 7.2 Å thick, with its lowest 50% of atoms held. It has narrow (0001) terraces, between steps of both close-packed sorts. In rev-vdW-DF2's tests of this slab with Cl, CO and an adatom, a finer k-mesh than the energies' moved an energy of adsorption by up to 0.01 eV (0.6%), a wider cell (where the site was the same) by 0.01 eV (0.6%), and more held layers by 0.13 eV (7.0%), where the percentages are of those energies' mean size.", "method": "Plane-wave PAW DFT in our DFT code. rev-vdW-DF2 made the structures and vibrations, from starts that learned potentials proposed, and r²SCAN+rVV10, optB88-vdW and RPBE are single points on those structures. optB88-vdW is close kin to rev-vdW-DF2, so their agreement shows little. RPBE has no dispersion, so it binds large fragments too weakly, to the slab and to each other. A star marks what is adsorbed. Energies are electronic, with no zero-point energy unless they say so. PET-MAD ran with D3 dispersion. The slab is Ru100, with its lowest 50 atoms held, in a cell of 1.69 nm² by 25 Å, with a dipole correction. Its k-mesh is 2×2 shifted for structures and 2×2 shifted for energies, which are extrapolated from a Gaussian smearing of 0.2 eV. Each energy had a search for lower electronic states. rev-vdW-DF2's also tested for a magnet, and the other methods have spin only where it found one. In a bond or a structure the slab's atoms are marked (s) and the layer's (l), and z is from the slab's highest atom under the layer alone. Atoms count as bonded within 1.22 times the sum of their covalent radii plus 0.1 Å, and hollows of different stacking aren't told apart. Wavenumbers are with the slab held still, so by the reduced mass the stretch of a bond to one of its atoms is too low, by up to about half where that atom is much the lighter. The layer is held still too, so the stretch of a heavy atom's bond to one of its light atoms can be several times too low. The layer's copies are spectators, and whatever the equation names is added to them. Every structure has that same count, which stay whole on the slab but are arranged anew, and its energy is taken against the layer alone, as its own search arranged it, which needn't be the lowest way. What is added can squeeze the spectators into the rest of a small cell, which can cost more than on a wide face at this coverage. Only a metal atom that is added, bare or in a complex, may bond to spectators, and not if one of its ligands is their like. Any other bond to one counts as another species, and so as another step. Whether such a layer would form, or last at a process's temperature, isn't tested here. Each reactant and product is at its lowest found, in a cell of its own with the whole layer. But Ru(CH2CHCHCH2)(PhEt)* was sought by landing the free molecule, so a lower form may lie behind a barrier. A path may pass through such a form, and the values still count from the given one.", "the_layer_alone_in_rev-vdW-DF2": {"copies_by_their_bonds": {"O to 3 Ru": 8, "O to 2 Ru": 2}}, "search": "The learned potential PET-MAD began 18 scans and 40 guesses with the bonds half made, tried tops in 160 further arrangements of the spectators, and refined the lowest. DFT tried 2 of its lowest paths, and a lower one may exist. Moves between sites, of the spectators too, are taken to be faster than the step.", "known_errors": ["Against 15 barriers of small molecules on Ru, Rh, Ir and NiAl, derived from measurements (three are those of functionals that match molecular beams, one of them RPBE), the mean absolute error was 0.41 eV (46% of the mean size) in rev-vdW-DF2, 0.50 (55%) in r²SCAN+rVV10, 0.35 (39%) in optB88-vdW and 0.16 (18%) in RPBE. On average rev-vdW-DF2 put the 7 from the gas 0.56 eV (77%) too low, the 5 splittings on the surface 0.29 eV (31%) too low and the 3 recombinations 0.28 eV (22%) too high. In rev-vdW-DF2, 29 differences between them of over 0.2 eV (0.87 on average) were 58% off, and 86% had the right sign. So rev-vdW-DF2 missed our pass mark (0.2 eV and 25%, with differences under 50% off and 85% right in sign). RPBE met it. Trends between faces are barely tested. No measured case had a halogen, a precursor or a large ligand, or was on Mo or a silicide.", "In all 26 whole reactions that were checked against tabulated enthalpies (of metal halides, carbonyls and RuO₄), all four methods put the way from the gaseous precursor to the film too far uphill, by a mean 1.6 to 1.9 eV a molecule (47% to 57% of the mean size). Their spread doesn't show this error, and how it's shared among the steps is unknown.", "That check is of clean faces. Among spectators only two values were checked, water's binding among O on Ru and CO's barrier to burning among O on Rh (with 0.44 of a layer, against the measured 0.5), and the mean absolute error was 0.18 eV (20% of the mean size) in rev-vdW-DF2, 0.33 (37%) in r²SCAN+rVV10, 0.18 (21%) in optB88-vdW and 0.27 (30%) in RPBE. These are too few for a pass.", "A lower arrangement may exist. A fragment that is no step's reactant has seldom had such a start.", "Of 161 random states and tops on covered faces, a search twice as long from another seed found one lower by over 0.1 eV for 29 (18%), by 1.12 eV at most, and only a higher one for 25. It found one for 1 of the 2 that had none.", "In 14 random cases with no spin in the narrower cells, VASP's r²SCAN+rVV10 gave the saddles' heights over their two ends within 0.008 eV of this program's on average (1.0% of their mean size), and 0.04 eV at worst."], "outcome": "The top is a saddle that was converged on DFT's forces, with a negative curvature along its mode. DFT relaxations from its two sides gave the structures before and after it. Those could stop at 0.05 eV/Å, so either may be a shelf and no true minimum.", "top_above_the_reactants_eV": {"covered": {"rev-vdW-DF2": 0.63, "r²SCAN+rVV10": 0.6, "optB88-vdW": 0.64}}, "top_above_the_free_molecule_eV": {"covered": {"rev-vdW-DF2": -2.32, "r²SCAN+rVV10": -2.72, "optB88-vdW": -2.34, "RPBE": 1.04, "range": "3.76 eV, 179% of their mean size (0.40 eV without RPBE)", "signs": "differ, but only by RPBE's"}, "clean": {"rev-vdW-DF2": -4.57, "r²SCAN+rVV10": -5.1, "optB88-vdW": -4.42, "RPBE": -1.56}}, "rise_of_the_top_from_the_clean_face_eV": {"rev-vdW-DF2": 2.25, "r²SCAN+rVV10": 2.38, "optB88-vdW": 2.08, "RPBE": 2.6, "range": "0.52 eV, 22% of their mean size (0.30 eV without RPBE)", "signs": "agree"}, "entrance": "PET-MAD pressed the molecule through the layer onto the slab and lifted it off in several ways, and DFT relaxed only the highest point of the lowest one or two, with the height of its centre held and springs that keep its bonds from stretching far, which can raise it. A point whose layer then moved by over 0.8 Å is passed over, so the easiest way in may be lower. It lay 2.4 Å from the slab, and at -0.75 eV against the free molecule in rev-vdW-DF2. So no clear barrier over the gas was seen, but the potential may hide one further in.", "rates": {"about": "By transition-state theory, at kT/h over the highest in free energy of the top and the two sides, with no tunnelling, diffusion or count of equivalent paths. Where two fragments meet, a constant is per site, and is to be multiplied by both coverages. The adsorbate's atoms vibrate harmonically on a rigid slab, with imaginary modes and those under 50 cm⁻¹ raised to that, which understates the entropy of what is loosely bound. They leave out the layer's own vibrations and the entropy of its arrangements. The products apart have no energy here, so no rise to them is counted.", "°C": [200, 300, 400], "forward": {"rev-vdW-DF2_zero_point_change_to_the_top_eV": -0.08, "rev-vdW-DF2_prefactor_over_the_top_at_300_°C_per_s": "2.6e+11", "log10_rate_constant_per_s": {"rev-vdW-DF2": [5.6, 6.6, 7.3], "r²SCAN+rVV10": [5.9, 6.8, 7.5], "optB88-vdW": [5.4, 6.5, 7.2], "RPBE": [0.7, 2.6, 3.9], "range": [5.2, 4.2, 3.6], "range_without_RPBE": [0.5, 0.3, 0.3]}}, "from_the_gas": {"about": "Of an ideal gas that is trapped at every collision, and then either leaves or takes this step, on 15 sites a nm². It assumes a free way to where the path begins, which may be a ready hole in the layer, so the real chance may be orders of magnitude lower.", "collisions_per_site_and_s_at_10_Pa": [5000.0, 4500.0, 4200.0], "log10_chance_per_collision_if_the_way_in_is_free": {"rev-vdW-DF2": [0.0, 0.0, 0.0], "r²SCAN+rVV10": [0.0, 0.0, 0.0], "optB88-vdW": [0.0, 0.0, 0.0], "RPBE": [-16.8, -15.0, -13.7], "range": [16.8, 15.0, 13.7], "range_without_RPBE": [0.0, 0.0, 0.0]}}}, "in_rev-vdW-DF2": {"apart": {"Ru(CH2CHCHCH2)(PhEt)*": "Ru to 5 Ru; C to 2 Ru (×2); C to 1 Ru (×3)"}, "along_the_path": {"before": {"eV_against_the_top_on_the_structures_mesh": -0.54, "parting_C12–H13_Å": 1.12, "bonded": "Ru to 5 Ru; C to 1 Ru (×5); C to 2 Ru"}, "top": {"eV_against_the_top_on_the_structures_mesh": 0.0, "parting_C12–H13_Å": 1.57, "bonded": "Ru to 5 Ru; C to 1 Ru (×7); H to 1 Ru"}, "after": {"eV_against_the_top_on_the_structures_mesh": -0.27, "parting_C12–H13_Å": 2.23, "bonded": "Ru to 5 Ru; C to 1 Ru (×7); H to 3 Ru"}}, "at_the_top": {"bonds_to_the_slab_Å": {"Ru1–Ru(s)": [2.56, 2.57, 2.68, 2.74, 2.92], "C2–Ru(s)": [2.16], "C5–Ru(s)": [2.38], "C7–Ru(s)": [2.25], "C12–Ru(s)": [2.29], "H13–Ru(s)": [1.71], "C20–Ru(s)": [2.3], "C22–Ru(s)": [2.36], "C24–Ru(s)": [2.28]}, "own_bonds_Å": {"C2–C5": 1.42, "C5–C7": 1.44, "Ru1–C9": 2.15, "C7–C9": 1.46, "C12–C16": 1.51, "C16–C19": 1.5, "C19–C20": 1.43, "C20–C22": 1.44, "C22–C24": 1.43, "Ru1–C26": 2.15, "C24–C26": 1.45, "Ru1–C28": 2.43, "C19–C28": 1.41, "C26–C28": 1.44}, "bader_charge_e": -0.12, "bader_charges_e": {"Ru1": 0.3, "C2": -0.12, "C5": -0.1, "C7": -0.1, "C9": -0.14, "C12": -0.17, "C16": 0.04, "C19": -0.0, "C20": -0.11, "C22": -0.11, "C24": -0.09, "C26": -0.11, "C28": -0.1}, "work_function_eV": {"the_layer_alone": 5.87, "with_it": 5.01}, "wavenumbers_cm-1": "905i 80 90 105 126 128 149 152 156 168 212 236 256 269 277 305 312 339 355 386 422 458 460 485 490 551 569 580 625 637 700 754 777 807 821 829 849 862 875 885 914 918 928 934 945 994 1000 1011 1013 1062 1088 1105 1110 1150 1151 1161 1200 1227 1270 1317 1335 1348 1379 1382 1386 1389 1399 1411 1426 1452 1463 1660 2848 2923 2945 2982 2985 3009 3027 3031 3044 3046 3053 3067 3078 3080 3117", "to_the_nearest_spectators_Å": ["H3–O(l) 2.31", "H17–O(l) 2.50", "H14–O(l) 2.52"], "structure_Å": "Ru1 0.00 0.00 0.61; C2 3.46 -3.25 1.76; H3 2.52 -3.80 1.67; H4 4.27 -3.79 2.26; C5 3.42 -1.84 1.95; H6 4.30 -1.35 2.38; C7 2.21 -1.07 1.95; H8 2.29 -0.17 2.56; C9 0.86 -1.60 1.74; H10 0.18 -1.57 2.61; H11 0.84 -2.60 1.27; C12 -3.68 4.15 1.32; H13 -2.86 4.06 -0.03; H14 -4.72 4.34 1.60; H15 -3.13 5.10 1.43; C16 -3.10 3.04 2.17; H17 -3.72 2.13 2.11; H18 -3.18 3.37 3.23; C19 -1.65 2.71 1.95; C20 -0.70 3.76 1.84; H21 -1.03 4.77 2.13; C22 0.71 3.46 1.94; H23 1.41 4.25 2.22; C24 1.11 2.10 2.18; H25 2.12 1.97 2.58; C26 0.13 1.08 2.46; H27 0.35 0.37 3.27; C28 -1.24 1.38 2.18; H29 -2.02 0.67 2.47; Ru(s) -0.42 1.10 -1.67; Ru(s) 0.90 -1.35 -1.60; Ru(s) -1.72 -1.19 -0.87; Ru(s) 1.50 2.11 -0.07; Ru(s) 2.81 -0.39 -0.10; Ru(s) 4.21 -2.62 -0.16; Ru(s) -4.29 3.55 -0.81; Ru(s) 0.24 4.42 -0.16; O(l) 2.44 -5.12 -0.22; O(l) -4.99 0.11 1.36; O(l) -6.35 2.44 1.35"}}, "notes_on_the_results": {"doubts": ["Ru(CH2CHCHCH2)(PhEt)* on the clean face has a ring that lies on the slab, and holds its Ru by only one carbon, so it's well on the way to splitting."]}, "run_times": ["a search for a fragment's layers with the learned potential PET-MAD (140 atoms): 4,876 s on 16 vCPUs (AMD EPYC).", "anneals by molecular dynamics, and relaxations with a learned potential, and not DFT (110 atoms): 48 s on one shared H100.", "relaxations with a learned potential, and not DFT (110 atoms): 1 s on one shared H100.", "rev-vdW-DF2 relaxation of a slab in our DFT code, 5 runs (110 atoms): 116 to 188 s each on 16 vCPUs (AMD EPYC).", "rev-vdW-DF2 single point on a slab in our DFT code, with a search for lower electronic states, 4 runs (110 to 139 atoms): 81 to 2,358 s each on 16 vCPUs (AMD EPYC, Intel Xeon).", "a search for a fragment's poses with the learned potential PET-MAD (129 atoms): 3,362 s on 16 vCPUs (Intel Xeon).", "a search for a step's saddles with the learned potential PET-MAD, 2 runs (129 to 139 atoms): 2,306 to 3,050 s each on 16 vCPUs (Intel Xeon).", "a search for a fragment's poses among spectators with the learned potential PET-MAD (139 atoms): 1,771 s on 16 vCPUs (Intel Xeon).", "rev-vdW-DF2 search for a saddle and its ends in our DFT code, with the learned potential PET-MAD choosing the steps (139 atoms): 2,358 s on 16 vCPUs (Intel Xeon).", "r²SCAN+rVV10 single point on a slab in our DFT code, with a search for lower electronic states, 2 runs (110 to 139 atoms): 335 to 371 s each on 16 vCPUs (AMD EPYC).", "optB88-vdW single point on a slab in our DFT code, with a search for lower electronic states, 2 runs (110 to 139 atoms): 96 to 113 s each on 16 vCPUs (AMD EPYC).", "RPBE single point on a slab in our DFT code, with a search for lower electronic states, 2 runs (110 to 139 atoms): 61 to 158 s each on 16 vCPUs (AMD EPYC, Intel Xeon).", "rev-vdW-DF2 force constants of an adsorbate by finite differences in our DFT code, 5 runs (139 atoms): 1,293 to 5,336 s each on 16 vCPUs (AMD EPYC, Intel Xeon)."]}